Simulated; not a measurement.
{"formula": "Zr2Sb", "space_group": "P-62m", "property": "Bader charges", "method": {"name": "r²SCAN, with Bader's analysis of the density", "program": "our DFT code", "known_error": "In our tests on over 100 crystals, our DFT code's and VASP's mean charges of an element differed by 0.01 e in the median, and by about 0.3 e at most, in perchlorates, where our DFT code's match a calculation with all the electrons."}, "notes": ["Sites are numbered by element in the order of the structure's list, and are given only where an element's atoms differ by 0.05 e or more.", "A Bader charge is not an oxidation state: in a salt it's usually smaller, and in an alloy it also counts how the atoms share the space.", "Our own script averages the atoms' charges, and gives any maximum of the density on a bond between two like atoms of a non-metal or metalloid to those atoms.", "Electrons between the atoms, as in an electride, count as an atom's unless the density has a maximum there.", "The values leave out spin–orbit coupling."], "caution": "The crystal's structure or ground state is in some doubt; see the notes after the results.", "structure": {"cell": {"a": 7.689, "c": 4.013}, "sites": [["Zr", "3f", 0.4065, 0, 0], ["Zr", "3g", 0.7428, 0, 0.5], ["Sb", "1a", 0, 0, 0], ["Sb", "2d", "1/3", "2/3", 0.5]], "relaxed_in": "r²SCAN", "starting_structure": "a calculated one from the Alexandria database"}, "values": {"mean_charges_e": {"Zr": 0.96, "Sb": -1.92}, "charges_of_unlike_sites_e": {"Sb1": -2.02, "Sb2": -1.87}, "mean_basin_volumes_Å3": {"Zr": 18.6, "Sb": 31.2}}, "ground_state": {"method": "r²SCAN", "program": "our DFT code", "energy_above_hull_meV_per_atom": 45, "magnetic_order": "none"}, "notes_on_the_results": {"notes": ["The remaining notes are on the crystal's structure and ground state.", "The crystal lies 45 meV per atom above another structure of this formula, one from the Materials Project in space group I4/mmm."]}, "run_times": {"this_property": ["Our DFT code, r²SCAN single point with Bader charges (9 atoms, 588 k-points): 64 s on 4 vCPUs (Intel Xeon)."]}}